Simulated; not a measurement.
{"formula": "Bi2S3", "space_group": "Pnma", "property": "the gap in a hybrid whose share of exact exchange follows the crystal's screening", "method": {"name": "a dielectric-dependent hybrid, starting from the crystal as relaxed in r²SCAN+rVV10", "program": "dft", "run_in": "DD-r²SCANH with spin–orbit coupling", "in_general": "DD-r²SCANH is r²SCAN with a share 1/ε∞ of exact exchange at every range. Elements beyond Ni bring spin–orbit coupling, except beside some lanthanides. Zero-point motion, narrowing wide gaps by up to 1 eV, is omitted. Allowing for both, over 39 solids (Riemelmoser et al., 2026, Nat. Commun. 17, 8323) its mean error was 0.1 eV for gaps under 4.5 eV and 0.4 above. HSE06 rivals it only below 2 eV. The DFT code gives the permittivity and the levels, and our own scripts find the band edges among them.", "caveats": ["This hybrid has no fitted number, but its authors chose r²SCAN as its base by agreement with measured band gaps, and this crystal may have been among those compared."]}, "values": {"band_gap_by_DD-r²SCANH_in_eV": 1.48, "excess_of_the_least_direct_gap_over_the_band_gap_by_DD-r²SCANH_in_eV": 0.04, "electronic_permittivity_by_r²SCAN": 11.89}, "structure": {"cell": {"a": 11.361, "b": 3.987, "c": 11.076}, "sites": [["Bi", "4c", 0.0132, 0.25, 0.1742], ["Bi", "4c", 0.3393, 0.25, 0.9672], ["S", "4c", 0.0491, 0.25, 0.6286], ["S", "4c", 0.2141, 0.25, 0.3067], ["S", "4c", 0.3784, 0.25, 0.5573]], "relaxed_in": "r²SCAN+rVV10", "starting_structure": "a measured one from the Crystallography Open Database"}, "notes_on_the_results": {"notes": ["The DFT code calculated the crystal as relaxed in r²SCAN+rVV10, with no atom moved, in the dielectric-dependent hybrid DD-r²SCANH, which here is r²SCAN with 8.4% exact exchange at every range.", "That share is the inverse of the electronic permittivity, which by perturbation theory in r²SCAN is 11.9, the mean of the principal values 9.6, 12.9 and 13.1.", "Band gap in DD-r²SCANH, with spin–orbit coupling: 1.48 eV, indirect, from a point near k = (0.33, 0, 0) to a point near k = (0, 0, 0.15). At their nearest, the two edges' k-points lie 0.20 Å⁻¹ apart. The least direct gap is 1.51 eV, at a point near k = (0, 0, 0.18). Without the coupling the band gap is 2.00 eV. The change that the coupling makes was found on a coarser k-mesh. Here k is in the reciprocal axes of the conventional cell."]}, "run_times": {"this_calculation": ["r²SCAN DFPT permittivity and Born charges with their ground state (20 atoms, 32 k-points, 160-point k-mesh for the field's response in a reduced basis): 20 min on 16 vCPUs (Intel Xeon).", "r²SCAN-based global hybrid single point with band energies (20 atoms, 24 k-points, bands at 8 k-points): 3.0 min on 32 vCPUs (Intel Xeon).", "r²SCAN-based global hybrid single point with band energies (20 atoms, 12 k-points, bands at 8 k-points): 6.1 min on 16 vCPUs (AMD EPYC).", "r²SCAN+SOC single point with band energies (20 atoms, 12 k-points, with a search for the band edges over many further k-points): 24 min on 16 vCPUs (Intel Xeon).", "r²SCAN-based global hybrid+SOC single point with band energies (20 atoms, 12 k-points, bands at 3 k-points): 36 min on 32 vCPUs (AMD EPYC).", "Together these used 35 vCPU-hours."]}}